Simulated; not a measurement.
{"formula": "MgMn2O(PO4)2", "space_group": "Pnma", "property": "relaxed structure and formation energy", "method": {"name": "r²SCAN+U (U = 1.7 eV on Mn)", "program": "dft", "known_error": "On oxides and halides with a U in our tests, it missed measured formation enthalpies by 0.03 eV per atom and volumes by 1% on average. Its competing phases and elements may have used any of our builds. Put on one zero, their energies agreed within 0.13 meV per atom in nine of ten, but about one magnetic run in fifty ended in another state."}, "notes": ["The hull is built from a list of measured and predicted phases of these elements, in the same method. Most of those were relaxed by a learned potential and then loosely by DFT, which in a few left the potential's cell as it was.", "The energies of the metals with a U, and of O₂, F₂ and Cl₂, each have a shift that is fitted to measured formation enthalpies.", "A label such as Mn1 counts that element's sites, in the structure's order.", "The formation energy is relative to hcp Mg, Mn's fitted energy, black P (measured enthalpies usually start from red P or else from white P, which lies higher) and O₂'s fitted energy.", "In our tests on oxides, the gap in r²SCAN with a U missed measured ones by 0.5 eV on average, and was about as often too wide as too narrow.", "r²SCAN+U can choose the wrong magnetic order, or give one to a crystal that really has none."], "caution": "Some of these results are doubtful; see the notes after them.", "values": {"formation_energy_eV_per_atom": -2.443, "energy_above_hull_meV_per_atom": 47, "band_gap_eV": 0.95, "gap_is_direct": false, "least_direct_gap_eV": 1.27, "density_g_per_cm3": 3.53, "volume_Å3_per_atom": 11.43, "magnetic_order": "ferromagnetic", "kind_of_order_is_decided_in_this_method": false, "net_moment_μB_per_formula_unit": 8.0, "dimensions_of_bonding": 3, "is_polar": false, "nearest_neighbours_Å": {"P–O": 1.5, "Mn–O": 1.87, "Mg–O": 2.02}, "neighbours": {"Mg": "6 O (5 at 2.02 to 2.24 and 1 at 2.81 Å) [MgO₆ octahedron, uneven bonds, angles 63 to 109°; 3 more O at 3.19 to 3.24 Å]", "Mn1": "6 O (2 at 1.89, 2 at 2.11 and 2 at 2.12 Å, the nearest two 180° apart) [MnO₆ octahedron, uneven bonds, angles 77 to 103°]", "Mn2": "6 O (5 at 1.87 to 2.00 and 1 at 2.43 Å) [MnO₆ octahedron, uneven bonds, angles 69 to 110°]", "P1 and P2": "4 O at 1.50 to 1.57 Å", "O1": "1 P at 1.50 Å and 1 Mn at 1.87 Å (P–O–Mn 158°)", "O2": "3 Mn (2 at 1.89 and 1 at 2.00 Å)", "O3": "1 P at 1.53 Å, 1 Mg at 2.02 Å and 1 Mn at 2.43 Å", "O4": "1 P at 1.57 Å, 1 Mn at 1.88 Å (P–O–Mn 102°) and 1 Mg at 2.81 Å", "O5": "1 P at 1.53 Å and 2 Mn at 2.12 Å", "O6 and O7": "1 P at 1.54 to 1.55 Å, 1 Mn at 1.96 to 2.11 Å and 1 Mg at 2.17 to 2.24 Å"}, "shortest_distances_of_other_pairs_Å": {"Mn–P": 2.68, "Mg–P": 2.89, "Mn–Mn": 3.08, "Mg–Mn": 3.69}, "lowest_mixture_of_other_formulas": [{"formula": "Mg2P2O7", "space_group": "P2_1/c", "share_of_atoms": 0.393, "formation_energy_eV_per_atom": -2.866, "structure_is_from": "the Materials Project"}, {"formula": "MnPO4", "space_group": "P2_1/c", "share_of_atoms": 0.375, "formation_energy_eV_per_atom": -2.34, "structure_is_by_analogy": true}, {"formula": "Mn7O8(PO4)", "space_group": "I4_1/acd", "share_of_atoms": 0.179, "formation_energy_eV_per_atom": -2.173, "structure_is_by_analogy": true}, {"formula": "MnO2", "space_group": "P4_2/mnm", "share_of_atoms": 0.054, "formation_energy_eV_per_atom": -1.836, "structure_is_from": "the Materials Project"}], "energy_above_that_mixture_meV_per_atom": 47}, "structure": {"cell": {"a": 14.216, "b": 6.166, "c": 7.303}, "sites": [["Mg", "4c", 0.2248, 0.25, 0.1404], ["Mn", "4a", 0, 0, 0], ["Mn", "4c", 0.1173, 0.25, 0.6446], ["P", "4c", 0.3033, 0.25, 0.5854], ["P", "4c", 0.4277, 0.25, 0.1186], ["O", "4c", -0.0008, 0.25, 0.5331], ["O", "4c", 0.0452, 0.25, 0.8795], ["O", "4c", 0.2408, 0.25, 0.4149], ["O", "4c", 0.2362, 0.25, 0.756], ["O", "4c", 0.4764, 0.25, 0.3059], ["O", "8d", 0.1419, 0.5596, 0.6044], ["O", "8d", 0.1391, 0.5377, 0.0976]], "relaxed_in": "r²SCAN+U (U = 1.7 eV on Mn)", "before_relaxation": {"source": "a calculated one from the Materials Project", "space_group": "Pnma", "cell": {"a": 14.357, "b": 6.393, "c": 7.246}, "sites": [["Mg", "4c", 0.2271, 0.25, 0.0946], ["Mn", "4a", 0, 0, 0], ["Mn", "4c", 0.119, 0.25, 0.6469], ["P", "4c", 0.3003, 0.25, 0.6126], ["P", "4c", 0.4284, 0.25, 0.1312], ["O", "4c", 0.0021, 0.25, 0.5186], ["O", "4c", 0.05, 0.25, 0.8712], ["O", "4c", 0.2262, 0.25, 0.4537], ["O", "4c", 0.2365, 0.25, 0.7928], ["O", "4c", 0.4783, 0.25, 0.322], ["O", "8d", 0.1412, 0.566, 0.6211], ["O", "8d", 0.1437, 0.5428, 0.1094]]}}, "notes_on_the_results": {"notes": ["DFT reaches this structure both by itself and after a learned potential has taken the relaxation's first steps. No distortion of lower symmetry was looked for, except any that an order of spins or orbitals brings, so the crystal may be unstable against one.", "Through its 6 O, Mg shares an edge with 1 P, and corners with 6 Mn and 4 P. Through its 6 O, Mn1 shares edges with 2 Mn, and corners with 2 Mg, 2 Mn (Mn–O–Mn 125°) and 4 P. Through its 6 O, Mn2 shares an edge with 1 P, and corners with 4 Mg, 2 Mn (Mn–O–Mn 125°) and 3 P. Through its 4 O, P1 shares an edge with 1 Mn, and corners with 4 Mg and 2 Mn. Through its 4 O, P2 shares an edge with 1 Mg, and corners with 5 Mn.", "No other structure of this formula was found to lie lower.", "The magnetic order is undecided, since the lowest states are too close to rank with confidence.", "Occupations of the d shells' natural orbitals, out of 1 for each spin, with U = 1.7 eV on Mn: Mn1, majority 1.00, 0.99 × 3, 0.51 and minority 0.22, 0.12, 0.09, 0.05, 0.04; Mn2, majority 0.99 × 3, 0.97, 0.42 and minority 0.24, 0.15, 0.09, 0.07, 0.06.", "The electrons with a U may settle in several states, and this is the lowest that a search found in this cell.", "The band gap is indirect, from a point near k = (0.06, 0.43, 0.03) to the zone-boundary point k = (0, 0, 0.5). Both edges of the gap belong to the majority spin. The least direct gap within one spin lies at the zone-boundary point k = (0, 0, 0.5). Here k is in the reciprocal axes of the conventional cell."]}, "run_times": {"relaxation_and_ground_state": ["The learned potential PET-OMat, first guess at the structure, which DFT may not use (56 atoms): 13 s on 4 vCPUs (AMD EPYC).", "r²SCAN+U single point, 35 runs (spin-polarised): from 21 s (56 atoms, 12 k-points, light settings) to 3.8 min (56 atoms, 64 k-points) on 4 vCPUs, summing to 35 min.", "r²SCAN+U single point, 2 runs (spin-polarised): 5 s (112 atoms, 8 k-points, light settings) and 5 s (56 atoms, 64 k-points) on one H100 GPU.", "r²SCAN+U single point, 8 runs (spin-polarised): from 16 s to 62 s (both of those: 56 atoms, 12 k-points, light settings) on 16 vCPUs, summing to 4.7 min.", "r²SCAN+U search for the lowest filling of the orbitals, 2 runs (56 atoms, 4 k-points, spin-polarised, light settings): 3.2 min each on 4 vCPUs (Intel Xeon).", "r²SCAN+U search for the lowest filling of the orbitals (56 atoms, 4 k-points, spin-polarised, light settings): 21 s on 16 vCPUs (Intel Xeon).", "r²SCAN+U relaxation, 2 runs (56 atoms, 18 k-points, spin-polarised, 8 steps): 57 to 59 s each on 16 vCPUs.", "r²SCAN+U relaxation, 4 runs (56 atoms, spin-polarised): from 7 s (18 k-points, 8 steps) to 11 s (24 k-points, 14 steps) on one H100 GPU, summing to 33 s.", "r²SCAN+U single point with band energies, 2 runs (56 atoms, 64 k-points, spin-polarised): 99 s (bands at 11 k-points) and 3.3 min (bands at 73 k-points) on 16 vCPUs (Intel Xeon).", "Together these used 6.0 vCPU-hours and 42 s of an H100."]}}